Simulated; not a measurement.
{"material": "amorphous SiO₂/largely crystalline HfO₂ with an oxide layer of 75% U and 25% Be", "family": "dipole layers between amorphous silica and largely crystalline hafnia", "design": {"dopant": "Be", "codopant": "U", "share": 75}, "added_cations_1e14_per_cm2": {"Be": 1.81, "U": 5.44}, "method": "Learned potentials made this structure. NEP89 quenched the two films, and PET-MAD relaxed them, and then, with every mass set to 25 u, melted the middle of the stack at 5000 K, held it at 3200 K for 4.5 ps, cooled it to 1400 K in 9 ps and then to 100 K, and relaxed it. r²SCAN at 500 eV (PAW, Γ point, dipole correction) then relaxed it for up to 12 steps, towards 0.12 eV/Å. Atoms tagged 0 stayed where the potentials put them, and those tagged 2 moved as one body. The undoped stacks' and crystalline oxides' values were calculated beforehand in the DFT code, with the same PAW files. A threshold shift is the vacuum step of a blank, which is the same stack with a layer of HfO₂, less this stack's.", "check_against_measurements": "This method missed its check: for six elements, differences between mean shifts were 0.32 V off, where 0.25 was allowed and predicting no change gives 0.44. That supports a large change's direction, and not its size. The other quantities are unchecked. No measured shift was compared for Be. No measured shift was compared for U.", "limits": "There is no silicon channel, gate metal or fixed charge, and the layer was put at the interface by hand. The potentials have no explicit long-range electrostatics. PET-MAD's energies favour large dipoles more than r²SCAN's do, so it probably exaggerates differences between layers. The slab's free faces can set its gap. The melt's height is fixed by an assumed volume for each oxide, which the added thickness mostly repeats.", "note": "This is one small glass. Its step scatters from glass to glass by 0.6 to 1.2 V, depending on the layer, so only the mean of many is a prediction. A state's shares are as the DFT code divides it among the atoms, and another division would give other shares.", "zero_of_the_shifts": "The blank only adds HfO₂ to HfO₂, which should shift nothing, yet its vacuum step lies 0.26 ± 0.05 V from that of the stack with no layer, for an unknown cause. So the zero of these shifts is unsure by about that much, and those from the blank were mostly more negative than the measured ones. This layer's mean shift is negative from the blank and positive from the stack with no layer, so the calculation doesn't show which way it moves a threshold.", "threshold_shift_of_all_cells_V": {"mean": -0.044, "standard_error": 0.062, "cells": 123, "mean_from_the_stack_with_no_layer": 0.228}, "r2SCAN": {"vacuum_step_hafnia_less_silica_eV": -1.163, "slab_gap_eV": 1.74, "highest_filled_state_shares": {"O": 0.62, "Si": 0.01, "Hf": 0.01, "U": 0.36, "Be": 0.0}, "lowest_empty_state_shares": {"O": 0.12, "Si": 0.0, "Hf": 0.0, "U": 0.88, "Be": 0.0}, "threshold_shift_V": -0.233, "largest_force_left_eV_per_angstrom": 0.107, "dopants": {"Be": {"effective_coordination_number": 2.97, "oxygen_bond_angstrom": 1.545, "share_of_its_oxygens_on_Si": 0.5, "share_of_its_oxygens_on_Hf": 0.5}, "U": {"effective_coordination_number": 4.06, "oxygen_bond_angstrom": 1.97, "share_of_its_oxygens_on_Si": 0.16, "share_of_its_oxygens_on_Hf": 0.44}}, "Si_O_Si_bridges": 44, "oxygens_on_one_Si": 8, "O_O_bonds": 0}, "structure_from_the_learned_potentials": {"cell_angstrom": [10.5, 10.5, 30.0], "elements": "O O Si O Si O O O O O Si Si O O O O O O O Si O O Si O O O O O Si O O O O Si O Si O Si O O Si O O O Si O O O Si O Si Si Si Si Si O O O O O O O O O Si Si Si Si O Si O Si O O O Hf O O O O O O O Hf Hf O O O O O Hf Hf O O O O O O Hf Hf O O Hf O Hf O O Hf Hf O Hf Hf O O Hf O Hf O O Hf O O O O O O Hf O Hf O O Hf O O O Hf O Hf Hf O O Hf Hf O O O O U O O O O U O Be O O O O O U U O Be O O O U U O O O", "tags": "1110110010000111110001001100101010111010100110110100000000110000011111112122121211122221112122111121111112211221122212222121222211221112112221121111111111111111111111111111", "positions_angstrom": [[7.364, 10.036, 15.113], [10.178, 4.678, 9.51], [1.398, 0.721, 9.378], [2.556, 7.418, 8.739], [7.224, 1.159, 14.934], [4.875, 4.059, 14.227], [2.048, 0.667, 7.912], [3.734, 3.728, 5.978], [1.359, 9.646, 9.847], [0.396, 8.59, 7.694], [4.088, 7.032, 8.389], [5.14, 9.681, 6.86], [4.251, 5.845, 7.301], [2.265, 0.57, 12.586], [4.359, 2.105, 12.449], [7.839, 3.932, 12.374], [0.19, 7.304, 9.91], [0.737, 5.584, 11.754], [7.866, 5.01, 7.59], [4.957, 4.532, 6.663], [5.914, 10.472, 8.061], [8.316, 10.436, 9.169], [1.022, 4.642, 8.552], [4.654, 8.32, 7.599], [4.493, 10.48, 11.053], [6.42, 8.932, 10.229], [7.579, 8.41, 7.89], [7.849, 2.363, 8.329], [8.544, 2.464, 12.35], [9.134, 9.117, 5.818], [10.139, 2.448, 12.42], [1.551, 3.405, 7.64], [7.032, 4.322, 9.932], [1.189, 8.236, 9.043], [5.786, 9.044, 17.001], [10.17, 5.939, 10.586], [4.477, 8.007, 11.672], [7.139, 3.821, 8.409], [3.479, 5.589, 11.761], [9.204, 5.132, 5.446], [2.122, 4.796, 11.386], [6.347, 9.361, 5.784], [3.873, 10.435, 6.187], [2.172, 4.749, 9.722], [5.475, 9.276, 11.51], [7.524, 7.031, 5.703], [6.126, 5.856, 11.876], [10.402, 1.441, 9.363], [2.306, 0.413, 6.328], [2.512, 1.52, 10.275], [7.704, 5.474, 6.041], [7.001, 9.549, 8.884], [0.225, 5.644, 5.834], [2.143, 3.384, 6.098], [7.676, 8.526, 6.265], [5.615, 3.677, 7.88], [6.231, 4.824, 5.634], [2.024, 1.841, 5.595], [4.896, 6.479, 9.655], [8.19, 1.821, 10.908], [0.423, 7.21, 5.378], [0.58, 5.734, 7.428], [1.295, 9.807, 5.663], [1.266, 4.502, 5.27], [0.193, 8.676, 6.103], [4.704, 6.483, 11.26], [7.435, 5.049, 11.282], [8.746, 1.453, 9.424], [8.654, 6.099, 11.115], [4.574, 2.507, 14.027], [2.105, 3.452, 12.275], [3.438, 1.074, 11.556], [9.177, 6.912, 22.896], [0.097, 3.273, 17.62], [7.427, 9.664, 24.669], [5.68, 8.376, 24.29], [5.224, 3.209, 19.182], [2.182, 4.392, 22.706], [9.192, 5.71, 19.08], [3.931, 1.982, 24.728], [6.031, 5.723, 18.931], [2.339, 2.306, 19.737], [5.172, 6.223, 16.492], [9.184, 3.133, 24.294], [0.429, 0.548, 23.195], [5.685, 4.384, 22.709], [0.433, 1.982, 24.723], [3.857, 9.491, 19.029], [3.987, 0.29, 21.131], [0.254, 8.085, 14.938], [9.178, 8.376, 24.288], [9.128, 10.041, 20.432], [3.924, 9.666, 24.664], [7.428, 7.224, 24.716], [0.073, 3.072, 20.363], [0.458, 0.358, 20.999], [1.882, 7.992, 20.372], [3.863, 5.048, 20.955], [7.429, 5.793, 23.19], [7.064, 2.401, 18.386], [7.389, 0.283, 21.108], [7.867, 7.355, 17.285], [5.641, 10.008, 20.278], [7.738, 1.476, 16.482], [2.276, 9.858, 20.423], [3.926, 7.226, 24.716], [3.929, 4.421, 24.661], [2.033, 4.082, 20.555], [7.615, 10.064, 17.283], [0.425, 9.667, 24.66], [3.928, 5.795, 23.19], [9.191, 4.426, 20.608], [7.452, 5.78, 21.089], [7.433, 1.98, 24.73], [3.93, 0.548, 23.202], [0.431, 4.423, 24.657], [7.656, 7.124, 19.401], [5.683, 9.634, 22.711], [2.18, 6.914, 22.892], [5.684, 3.13, 24.296], [2.182, 1.662, 22.907], [2.86, 9.034, 16.429], [5.679, 6.908, 22.899], [6.386, 3.577, 16.944], [2.177, 9.638, 22.706], [9.181, 4.387, 22.706], [2.182, 3.134, 24.292], [5.682, 1.659, 22.914], [4.866, 4.532, 17.569], [0.778, 3.384, 14.899], [9.18, 1.662, 22.91], [7.431, 0.545, 23.203], [9.463, 8.003, 20.282], [6.212, 0.637, 18.58], [7.575, 3.318, 20.126], [2.178, 8.378, 24.285], [1.021, 10.095, 18.724], [5.777, 4.543, 20.56], [0.428, 5.797, 23.184], [7.434, 4.42, 24.664], [9.173, 9.637, 22.709], [0.626, 1.672, 18.888], [0.521, 6.927, 19.457], [0.43, 7.227, 24.712], [9.039, 1.033, 18.88], [5.819, 8.071, 19.912], [6.352, 9.511, 12.797], [1.126, 4.636, 16.749], [1.76, 1.283, 17.056], [0.694, 0.402, 14.796], [3.452, 6.579, 18.43], [7.829, 9.185, 19.054], [1.106, 9.706, 16.506], [9.803, 5.456, 15.991], [7.058, 8.982, 14.003], [9.541, 9.624, 16.683], [7.508, 4.941, 14.904], [0.406, 7.53, 17.514], [3.168, 3.551, 17.018], [4.771, 7.004, 14.026], [1.278, 2.024, 13.644], [9.293, 7.37, 15.907], [7.613, 7.584, 14.398], [2.838, 2.172, 16.407], [3.22, 2.039, 14.869], [1.541, 5.143, 18.909], [8.08, 1.683, 13.687], [6.077, 5.883, 14.453], [4.524, 7.887, 17.806], [5.698, 1.571, 14.716], [0.455, 5.561, 21.12], [2.112, 5.849, 15.886]]}, "structure_after_r2SCAN": {"cell_angstrom": [10.5, 10.5, 30.0], "elements": "O O Si O Si O O O O O Si Si O O O O O O O Si O O Si O O O O O Si O O O O Si O Si O Si O O Si O O O Si O O O Si O Si Si Si Si Si O O O O O O O O O Si Si Si Si O Si O Si O O O Hf O O O O O O O Hf Hf O O O O O Hf Hf O O O O O O Hf Hf O O Hf O Hf O O Hf Hf O Hf Hf O O Hf O Hf O O Hf O O O O O O Hf O Hf O O Hf O O O Hf O Hf Hf O O Hf Hf O O O O U O O O O U O Be O O O O O U U O Be O O O U U O O O", "tags": "1110110010000111110001001100101010111010100110110100000000110000011111112122121211122221112122111121111112211221122212222121222211221112112221121111111111111111111111111111", "positions_angstrom": [[7.222, 10.209, 15.195], [10.173, 4.675, 9.51], [1.377, 0.72, 9.371], [2.556, 7.418, 8.739], [7.134, 1.331, 14.984], [4.716, 4.206, 14.173], [2.048, 0.667, 7.912], [3.734, 3.728, 5.978], [1.354, 9.648, 9.847], [0.396, 8.59, 7.694], [4.088, 7.032, 8.389], [5.14, 9.681, 6.86], [4.251, 5.845, 7.301], [2.195, 0.639, 12.628], [4.276, 2.156, 12.472], [7.813, 3.969, 12.382], [0.178, 7.308, 9.895], [0.708, 5.616, 11.75], [7.866, 5.01, 7.59], [4.957, 4.532, 6.663], [5.914, 10.472, 8.061], [8.312, 10.439, 9.177], [1.022, 4.642, 8.552], [4.654, 8.32, 7.599], [4.417, 10.523, 11.058], [6.404, 8.989, 10.251], [7.579, 8.41, 7.89], [7.849, 2.363, 8.329], [8.499, 2.5, 12.364], [9.134, 9.117, 5.818], [10.098, 2.491, 12.445], [1.551, 3.405, 7.64], [7.02, 4.333, 9.934], [1.189, 8.236, 9.043], [5.591, 9.303, 17.081], [10.145, 5.951, 10.569], [4.464, 8.051, 11.649], [7.139, 3.821, 8.409], [3.452, 5.648, 11.751], [9.204, 5.132, 5.446], [2.1, 4.849, 11.386], [6.347, 9.361, 5.784], [3.873, 10.435, 6.187], [2.162, 4.758, 9.729], [5.431, 9.343, 11.51], [7.524, 7.031, 5.703], [6.102, 5.899, 11.892], [10.386, 1.443, 9.359], [2.306, 0.413, 6.328], [2.45, 1.545, 10.29], [7.704, 5.474, 6.041], [7.001, 9.549, 8.884], [0.225, 5.644, 5.834], [2.143, 3.384, 6.098], [7.676, 8.526, 6.265], [5.615, 3.677, 7.88], [6.231, 4.824, 5.634], [2.024, 1.841, 5.595], [4.901, 6.494, 9.657], [8.178, 1.827, 10.925], [0.423, 7.21, 5.378], [0.58, 5.734, 7.428], [1.295, 9.807, 5.663], [1.266, 4.502, 5.27], [0.193, 8.676, 6.103], [4.691, 6.526, 11.256], [7.405, 5.077, 11.285], [8.732, 1.455, 9.435], [8.63, 6.118, 11.101], [4.476, 2.642, 14.03], [2.07, 3.507, 12.291], [3.374, 1.12, 11.574], [8.963, 7.148, 22.965], [-0.11, 3.441, 17.642], [7.214, 9.901, 24.739], [5.466, 8.612, 24.359], [4.995, 3.462, 19.244], [1.968, 4.629, 22.776], [8.991, 5.931, 19.144], [3.717, 2.218, 24.798], [5.855, 5.95, 18.976], [2.124, 2.53, 19.796], [4.992, 6.462, 16.536], [8.97, 3.37, 24.364], [0.215, 0.785, 23.265], [5.471, 4.62, 22.779], [0.219, 2.219, 24.792], [3.663, 9.696, 19.094], [3.781, 0.511, 21.194], [-0.016, 8.274, 14.947], [8.964, 8.613, 24.358], [8.917, 10.262, 20.517], [3.711, 9.903, 24.733], [7.215, 7.461, 24.786], [-0.144, 3.305, 20.408], [0.253, 0.582, 21.058], [1.689, 8.21, 20.412], [3.649, 5.28, 21.008], [7.215, 6.03, 23.259], [6.838, 2.647, 18.429], [7.177, 0.515, 21.181], [7.681, 7.618, 17.354], [5.44, 10.224, 20.356], [7.58, 1.698, 16.54], [2.07, 10.075, 20.508], [3.712, 7.463, 24.785], [3.715, 4.658, 24.731], [1.825, 4.312, 20.618], [7.424, 10.298, 17.395], [0.211, 9.904, 24.73], [3.714, 6.032, 23.259], [8.976, 4.652, 20.681], [7.248, 6.019, 21.157], [7.219, 2.216, 24.8], [3.716, 0.785, 23.271], [0.217, 4.659, 24.727], [7.461, 7.341, 19.464], [5.469, 9.871, 22.781], [1.966, 7.151, 22.961], [5.47, 3.367, 24.366], [1.968, 1.899, 22.977], [2.65, 9.157, 16.521], [5.465, 7.145, 22.969], [6.122, 3.8, 16.983], [1.963, 9.875, 22.775], [8.968, 4.624, 22.776], [1.968, 3.37, 24.361], [5.468, 1.896, 22.984], [4.628, 4.766, 17.635], [0.701, 3.434, 14.936], [8.966, 1.899, 22.98], [7.217, 0.782, 23.272], [9.275, 8.232, 20.332], [6.015, 0.883, 18.658], [7.364, 3.567, 20.156], [1.964, 8.615, 24.355], [0.807, 10.313, 18.783], [5.565, 4.79, 20.617], [0.214, 6.034, 23.254], [7.22, 4.657, 24.734], [8.959, 9.874, 22.779], [0.42, 1.907, 18.954], [0.322, 7.135, 19.522], [0.216, 7.463, 24.781], [8.826, 1.228, 18.943], [5.602, 8.281, 19.967], [6.259, 9.64, 12.819], [0.931, 4.806, 16.783], [1.62, 1.449, 17.101], [0.574, 0.521, 14.857], [3.304, 6.766, 18.482], [7.59, 9.414, 19.159], [0.919, 9.904, 16.604], [9.648, 5.637, 16.03], [6.914, 9.168, 14.07], [9.376, 9.839, 16.772], [7.336, 5.135, 14.955], [0.202, 7.723, 17.544], [2.964, 3.752, 17.025], [4.576, 7.139, 14.02], [1.232, 2.114, 13.666], [9.089, 7.566, 15.957], [7.436, 7.766, 14.467], [2.678, 2.357, 16.431], [3.141, 2.164, 14.913], [1.339, 5.354, 18.953], [8.027, 1.757, 13.722], [5.894, 6.049, 14.477], [4.35, 8.108, 17.867], [5.628, 1.767, 14.725], [0.248, 5.795, 21.178], [1.922, 6.024, 15.942]]}, "run_times": ["melt and quench of 2 cells with the learned potential PET-MAD, 64 runs (172 atoms): 2,895 to 4,950 s each on 4 vCPUs (AMD EPYC, Intel Xeon).", "r²SCAN relaxation, 128 runs (172 atoms): 465 to 4,455 s each on 16 vCPUs (AMD EPYC, Intel Xeon).", "HSE06 single point, 4 runs (172 atoms): 569 to 924 s each on 16 vCPUs (AMD EPYC)."]}